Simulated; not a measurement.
{"formula": "CoPd6Cu", "space_group": "Fm-3m", "property": "magnetocrystalline anisotropy and orbital moments", "method": {"name": "r²SCAN with spin–orbit coupling, by second variation with a local stand-in for r²SCAN's exchange–correlation kernel in the spins' response", "program": "dft", "known_error": "We haven't tested its orbital moments against measurements."}, "notes": ["Orbital moments are means over a site's atoms, within atomic spheres, in second variation, and positive where parallel to the atom's spin.", "The finest k-mesh has 343 points, with 73 empty bands and a smearing of 0.1 eV.", "The remaining notes are on the crystal's structure and ground state.", "r²SCAN puts the magnetic metals Cr, Fe and Co too low in energy beside many of their compounds, so one that has been made can seem unstable, most of all where that element is among its competing phases.", "r²SCAN can give a metal moments that are too large, or that the real one lacks, and can choose the wrong order."], "structure": {"cell": {"a": 7.688}, "sites": [["Co", "4a", 0, 0, 0], ["Pd", "24d", 0, 0.25, 0.25], ["Cu", "4b", 0.5, 0.5, 0.5]], "relaxed_in": "r²SCAN", "starting_structure": "a calculated one, made by putting other elements into a structure from the Materials Project or the Crystallography Open Database and relaxing it with the learned potential PET-OMat"}, "values": {"anisotropy_constant_MJ_per_m3": null, "spin_magnetisation_T": 0.37, "orbital_moments_μB": {"spins along a": {"Co": 0.078, "Pd": 0.025, "Cu": 0.003}}}, "ground_state": {"method": "r²SCAN", "program": "dft", "energy_above_hull_meV_per_atom": 30, "magnetic_order": "ferromagnetic"}, "notes_on_the_results": {"notes": ["Spin–orbit coupling is added to the collinear state by second variation. In r²SCAN the spin moments within atomic spheres are Co 2.27, Pd 0.26, Cu −0.05 μB.", "The crystal and its order are cubic, so to second order in the coupling no direction is favoured. The fourth-order constant that is left isn't calculated. In a metal it is usually some hundredths of a MJ/m³, but can be much more where an atom has a large orbital moment."]}, "run_times": {"this_property": ["r²SCAN single point with force-theorem magnetic anisotropy (8 atoms, 7×7×7 k-mesh, spin-polarised): 40 s on 4 vCPUs (AMD EPYC)."]}}